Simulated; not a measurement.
{"formula": "Ba5Ag2Au5", "space_group": "C2/m", "property": "electric field gradients and quadrupole couplings", "method": {"name": "r²SCAN", "program": "dft", "known_error": "These runs use's own PAW data, which differ from the ground state's."}, "notes": ["The gradients are for atoms at rest. Vzz is the tensor's principal value of largest size. A coupling is the size of eQVzz/h, for the isotope's tabulated quadrupole moment Q (Stone, IAEA, INDC(NDS)-0833, 2021). A site's number counts its element's sites in the structure's order.", "Spin–orbit coupling is left out, which can move the gradients at and beside Au. In our tests it moved some heavy elements' by next to nothing, and Bi's in Bi₂Se₃ by over half."], "caution": "Some of these results are doubtful; see the notes after them.", "values": {"sites": {"Ba1": {"Vzz_1e21_V_per_m2": 4.68, "asymmetry": 0.34, "isotope": "137Ba", "quadrupole_coupling_size_MHz": 26.7, "highest_NQR_line_MHz": 13.6}, "Ba2": {"Vzz_1e21_V_per_m2": 7.71, "asymmetry": 0.01, "isotope": "137Ba", "quadrupole_coupling_size_MHz": 44.0, "highest_NQR_line_MHz": 22.0}, "Ba3": {"Vzz_1e21_V_per_m2": 5.36, "asymmetry": 0.62, "isotope": "137Ba", "quadrupole_coupling_size_MHz": 30.6, "highest_NQR_line_MHz": 16.2}, "Ag": {"Vzz_1e21_V_per_m2": 10.1, "asymmetry": 0.14}, "Au1": {"Vzz_1e21_V_per_m2": -24.1, "asymmetry": 0.04, "Vzz_axis": "at 13° to its shortest bond (to Au)", "isotope": "197Au", "quadrupole_coupling_size_MHz": 319, "highest_NQR_line_MHz": 160}, "Au2": {"Vzz_1e21_V_per_m2": 23.9, "asymmetry": 0.55, "Vzz_axis": "at 88° to its shortest bond (to Ag)", "isotope": "197Au", "quadrupole_coupling_size_MHz": 317, "highest_NQR_line_MHz": 166}, "Au3": {"Vzz_1e21_V_per_m2": -19.7, "asymmetry": 0.06, "Vzz_axis": "towards a neighbouring Ag", "isotope": "197Au", "quadrupole_coupling_size_MHz": 261, "highest_NQR_line_MHz": 131}}}, "structure": {"cell": {"a": 17.037, "b": 4.575, "c": 12.803, "beta": 131.04}, "sites": [["Ba", "2a", 0, 0, 0], ["Ba", "4i", 0.1025, 0, 0.4152], ["Ba", "4i", 0.1952, 0, 0.8191], ["Ag", "4i", 0.354, 0, 0.7385], ["Au", "2d", 0, 0.5, 0.5], ["Au", "4i", 0.2685, 0, 0.3338], ["Au", "4i", 0.435, 0, 0.1389]], "relaxed_in": "r²SCAN", "starting_structure": "a calculated one from the Alexandria database"}, "ground_state": {"method": "r²SCAN", "program": "dft", "energy_above_hull_meV_per_atom": 40, "magnetic_order": "none"}, "notes_on_the_results": {"notes": ["By Löwdin's projections in the DFT code, Au1's d orbitals hold 9.76 electrons, and dxy + dx²−y² − (dxz + dyz)/2 − dz² is 0.00, with z along the axis of Vzz; Au2's d orbitals hold 9.73 electrons, and dxy + dx²−y² − (dxz + dyz)/2 − dz² is 0.00, with z along the axis of Vzz; Au3's d orbitals hold 9.74 electrons, and dxy + dx²−y² − (dxz + dyz)/2 − dz² is +0.01, with z along the axis of Vzz. These counts move charge from anions to cations, so they compare only between sites with like neighbours, and to about 0.03 electron. A positive imbalance makes Vzz more positive, but uneven p orbitals, which aren't counted, often outweigh it.", "The gradient at Au1, Au2 and Au3 is less sure than the known error says. Those of linear gold(I) were 11 to 38% too small, and those of square-planar gold(III) up to 1.9 mm/s off, most of all where the measured one is near zero.", "At Ba1, Ba2, Ba3 and Ag, a coarser mesh of k-points may change the gradient by up to a quarter, or by 0.04 × 10²¹ V/m² where it is small."]}, "run_times": {"this_property": ["r²SCAN single point with electric field gradients (12 atoms, 540 k-points): 51 s on 16 vCPUs (Intel Xeon).", "r²SCAN single point with electric field gradients on a coarser k-mesh as a check (12 atoms, 300 k-points): 94 s on 4 vCPUs (Intel Xeon).", "r²SCAN single point (12 atoms, 300 k-points): 34 s on 16 vCPUs (Intel Xeon).", "Together these used 29 vCPU-minutes."]}}